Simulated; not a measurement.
{"formula": "TlLaTeSe", "space_group": "R3m", "property": "refractive index and optical absorption", "method": {"name": "r²SCAN+rVV10 by independent particles, moved to HSE06's gap, without excitons, local fields, phonons or spin–orbit coupling", "program": "dft", "known_error": "In our tests on 54 crystals with direct gaps over 1.2 eV, it missed the refractive index measured below the gap by 3% on average, while Abbe numbers were about a quarter too high, and absorption near the edge was often only half the measured."}, "notes": ["If p, d or f levels of Tl and Te form a band edge, spin–orbit coupling mixes them, which can brighten a weak or forbidden transition, though not one that parity forbids, and can shrink the spread between polarisations. r²SCAN+rVV10 misplaces the f levels of La, so the transitions from or to them are unreliable.", "The onsets share the error of HSE06's gap. In our tests on 150 semiconductors to which it gave 1 to 4 eV, HSE06 missed the measured gap by 0.3 eV on average, and was up to about 1 eV too narrow in ionic ones.", "Coordinates of k are in the reciprocal axes of the conventional cell.", "The remaining notes are on the crystal's structure and ground state.", "The gap in r²SCAN+rVV10 is typically 20 to 30% too narrow, by our tests."], "caution": "Some of these results are doubtful; see the notes after them.", "structure": {"cell": {"a": 4.511, "c": 23.439}, "sites": [["Tl", "3a", 0, 0, 0], ["La", "3a", 0, 0, 0.4922], ["Te", "3a", 0, 0, 0.2411], ["Se", "3a", 0, 0, 0.7615]], "relaxed_in": "r²SCAN+rVV10", "starting_structure": "a calculated one from the Open Quantum Materials Database"}, "values": {"refractive_index_at_long_wavelengths": 2.8, "electronic_permittivity": 7.83, "refractive_index_at_589_nm": 3.14, "birefringence_at_long_wavelengths": 0.006, "birefringence_at_589_nm": 0.004, "abbe_number": null, "onset_of_direct_absorption_at_1_per_μm_eV": 2.7, "onset_above_band_gap_eV": 0.99, "onset_of_direct_absorption_at_10_per_μm_eV": 3.15, "direct_absorption_at_589_nm_per_μm": 0, "efficiency_of_an_ideal_solar_cell_0.5_μm_thick_by_direct_absorption_percent": 5.6}, "ground_state": {"method": "r²SCAN+rVV10", "program": "dft", "energy_above_hull_meV_per_atom": 32, "magnetic_order": "none"}, "notes_on_the_results": {"notes": ["Every transition is moved up by 0.29 eV, which makes the least direct gap 2.54 eV, as in HSE06. The band gap in HSE06 is 1.71 eV, and without phonons nothing is absorbed between the two.", "The transition across r²SCAN+rVV10's least direct gap, at a point near k = (0, 0.06, 1.46), is weak: its Kane energy 2|p|²/m is 0.11 eV, as a mean over polarisations (0.03 across c and 0.27 along c). The first transition at that point whose mean Kane energy is 1 eV or more lies 0.67 eV higher.", "Some polarisation reaches 1 per μm at 2.60 eV, and at 2.74 eV all of them do, a spread of 0.14 eV. By axis, it is first reached at 2.74 eV across c and 2.60 eV along c.", "Up to 10 eV, the mean ε₂, smoothed by 0.1 eV, has peaks of 13 at 3.4 eV, 16 at 4.7 eV and 2.6 at 8.8 eV.", "The mean index rises by 0.3747 from 656 to 486 nm, for an Abbe number of 5.7, which doesn't count, since the crystal absorbs at or near those wavelengths.", "Sunlight (AM1.5G) offers 22.1 mA/cm² above the band gap of 1.71 eV, of which a film 500 nm thick on a mirror, with no reflection at its front, absorbs 4.5 by direct transitions. With only the radiative loss of a perfect absorber with that gap, a film's efficiency would be 5.6%. With so indirect a gap a real film also absorbs with a phonon's help, as silicon does, and could be far more efficient.", "Spin–orbit coupling, which is left out, narrows the least direct gap by 0.30 eV, and may move the onsets by as much."]}, "run_times": {"this_property": ["HSE06 single point with band energies (4 atoms, 64 k-points, bands at 3 k-points): 25 s on 16 vCPUs (Intel Xeon).", "r²SCAN+rVV10 single point with independent-particle optics (4 atoms, 108 k-points, 65 bands, k·p interpolation between the k-points): 31 s on 4 vCPUs (Intel Xeon).", "r²SCAN+rVV10 single point with independent-particle optics (4 atoms, 108 k-points, 1 k-point for the optics, 21 empty bands): 20 s on 4 vCPUs (Intel Xeon).", "Together these used 10 vCPU-minutes."]}}